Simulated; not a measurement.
{"formula": "RuIr2Zn", "space_group": "P4/mmm", "property": "orbital make-up of the electronic states", "method": {"name": "r²SCAN, with Löwdin's projections of the states", "program": "our DFT code", "known_error": "In our tests on 61 crystals, our DFT code and VASP agreed within 0.05 eV on a centre and 1 point on a share nine times in ten, but another choice of orbitals often changes a share by 10 to 60% of itself, and typically moves a centre by 0.1 eV, or by 0.3 for an early metal's d and 0.7 for a metal's p."}, "notes": ["Our DFT code projects the states on free atoms' orbitals, made orthogonal by Löwdin's method, and our own script averages over energy, so counts and shares are approximate.", "A shell's centre is the mean energy of the middle 80% of its filled states, over all its element's atoms, and its marks are the means around their 10% and 90% points. Its count includes its share of the bonds, so a formally empty shell has one too.", "In our tests against measurement (in arXiv:1505.05245 and arXiv:2007.11150), r²SCAN put the d states of Zn and Cd 1.6 to 3.2 eV too high.", "Energies are from the Fermi level, and states are counted down to −12 eV, or −17 for Zn 3d. A shell may have gaps between its marks, so its centre is a mean and needn't be a level. Weight in a distant band can pull a mark far out, and the centre too.", "Densities of states are of both spins, and are converged to about 5%, except beside narrow peaks and in dips. Those at the Fermi level are averaged over about 0.1 eV, so beside a steep edge they take in its tail.", "The rest of the states lies in shells that aren't named, such as most elements' outer s, or in no orbital, as between the atoms. Most metals' empty p shells aren't projected on, so their neighbours' counts and shares take in part of that weight.", "These states are calculated without spin–orbit coupling, which would split Ir 5d."], "values": {"filled_shells": {"Ru 4d": {"electrons_per_atom": 7.1, "centre_eV": -3.53, "lower_mark_eV": -6.1, "upper_mark_eV": -0.7}, "Ir 5d": {"electrons_per_atom": 8.0, "centre_eV": -3.35, "lower_mark_eV": -6.2, "upper_mark_eV": -0.9}, "Zn 3d": {"electrons_per_atom": 10.0, "centre_eV": -7.41, "lower_mark_eV": -7.9, "upper_mark_eV": -6.3}}, "states_at_the_fermi_level_per_eV_per_atom": 0.63, "mean_states_per_eV_per_atom_in_ranges_from_the_fermi_level": {"−1.5 to 0 eV": 0.88, "−0.3 to 0 eV": 0.66, "0 to 0.3 eV": 0.69, "0 to 1.5 eV": 0.8}, "shares_at_the_fermi_level_percent": {"Ir 5d": 48, "Ru 4d": 41, "Zn 3d": 1, "the rest": 10}, "states_at_the_fermi_level_per_eV_per_atom_of_its_element": {"Ru 4d": 1.03, "Ir 5d": 0.6, "Zn 3d": 0.019}}, "structure": {"cell": {"a": 2.732, "c": 7.405}, "sites": [["Ru", "1a", 0, 0, 0], ["Ir", "2h", 0.5, 0.5, 0.2467], ["Zn", "1b", 0, 0, 0.5]], "relaxed_in": "r²SCAN", "starting_structure": "a calculated one from the Alexandria database"}, "ground_state": {"method": "r²SCAN", "program": "our DFT code", "energy_above_hull_meV_per_atom": 27, "magnetic_order": "none"}, "notes_on_the_results": {"notes": ["Within 1.5 eV of the Fermi level the density of states, per eV and atom and averaged over about 0.1 eV, is highest (1.15) at +1.05 eV. Within 1.5 eV of the Fermi level it is lowest (0.48) at the upper end of that range."]}, "run_times": {"this_property": ["Our DFT code, r²SCAN single point with density of states (4 atoms, 845 k-points, 5,184-point k-mesh for the density of states): 22 s on 4 vCPUs (AMD EPYC)."]}}